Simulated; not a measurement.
{"formula": "BaCu4TiO(PO4)4", "space_group": "P4/nmm", "property": "band gap", "method": {"name": "HSE06, without phonons or spin–orbit coupling", "program": "dft", "known_error": "In our tests on nine magnetic oxides of copper, HSE06's gap was always wider than the measured one, by 1.4 eV on average."}, "notes": ["Excitations within a partly filled d shell can absorb light far below this gap.", "The remaining notes are on the crystal's structure and ground state.", "r²SCAN can choose the wrong magnetic order, or give one to a crystal that really has none."], "values": {"band_gap_eV": 4.14, "gap_type": "indirect, but nearly direct", "valence_top_at": "X", "conduction_bottom_at": "R", "least_direct_gap_eV": 4.17, "least_direct_gap_at": "X", "sizes_of_the_largest_moments_within_atomic_spheres_μB": {"Cu": 0.77}}, "measured": ["Measured on BaTiCu4P4O17 (P4212): ordered moment 0.8 μB (for Cu, on each Cu site, at 1.5 K, by neutron diffraction, on a powder)."], "structure": {"origin_choice": 2, "cell": {"a": 9.649, "c": 7.121}, "sites": [["Ba", "2a", 0.75, 0.25, 0], ["Cu", "8i", 0.25, 0.0187, 0.4041], ["Ti", "2c", 0.25, 0.25, 0.9824], ["P", "8j", 0.0436, 0.0436, 0.7397], ["O", "2c", 0.25, 0.25, 0.2208], ["O", "8j", 0.1068, 0.1068, 0.5552], ["O", "8j", 0.1113, 0.1113, 0.9104], ["O", "16k", 0.0777, 0.6117, 0.7417]], "relaxed_in": "r²SCAN", "starting_structure": "a calculated one from the Open Quantum Materials Database"}, "ground_state": {"method": "r²SCAN", "program": "dft", "energy_above_hull_meV_per_atom": 0, "band_gap_eV": 1.79, "magnetic_order": "antiferromagnetic"}, "run_times": {"this_property": ["HSE06 single point with band energies (54 atoms, 8 k-points, bands at 2 k-points, spin-polarised): 95 s on 32 vCPUs (Intel Xeon)."]}}